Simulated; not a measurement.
{"formula": "Au2ZnAl", "space_group": "C2/m", "property": "optical response and colour of a metal", "method": {"name": "r²SCAN", "program": "dft", "known_error": "In our tests on 21 metals, its reflectance near 633 nm missed the measured one by 4 percentage points in the median, but by 19 to 28 in copper, TiN and AuAl₂, and in an earlier test by 38 in VN."}, "notes": ["The spectrum is that of independent particles, without local fields or spin–orbit coupling. The free electrons' damping isn't calculated, but taken as 0.1 eV. The transitions between bands are smeared by 0.1 eV, and their lifetimes, which would smooth peaks and dips, are left out.", "A reflectance is a flat surface's at normal incidence, and the colour is that of its mirror reflection in daylight. They and ε are means over polarisations. The film is free-standing and has that mean ε, and the sunlight is AM1.5G. The sphere is far smaller than the wavelength, and a value for a range is a mean over photon energy. The dip is the lowest clear local minimum from 390 to 750 nm, and its place is only rough.", "r²SCAN puts the filled d bands of Au too high, so any transitions from them begin too low, in a true metal by some tenths of an eV.", "The lowest plasmon is taken as the first energy at which ε₁ rises through zero with an ε₂ under 2, or under 5 if that zero is sharp. The strongest peak of energy loss can lie far higher. Over 8 eV ε₁ often grazes zero, so the plasmon can be many eV wide, and another zero could have counted. Its energy hasn't been tested against measurement."], "caution": "The crystal's structure or ground state is in some doubt; see the notes after the results.", "structure": {"cell": {"a": 9.149, "b": 6.087, "c": 4.552, "beta": 93.65}, "sites": [["Au", "8j", 0.1391, 0.2439, 0.2288], ["Zn", "4i", 0.3948, 0, 0.2733], ["Al", "4i", 0.116, 0, 0.7305]], "relaxed_in": "r²SCAN", "starting_structure": "a calculated one from the Alexandria database"}, "values": {"unscreened_plasma_energy_of_free_electrons_eV": 7.92, "least_unscreened_plasma_energy_over_polarisations_eV": 7.59, "polarisation_of_plasmon_and_onset": "none, as they are those of the mean ε", "lowest_plasmon_eV": 15.28, "interband_onset_eV": null, "reflectance_percent": {"450 nm": 74, "550 nm": 74, "633 nm": 72, "650 nm": 72}, "permittivity_at_633_nm": {"ε1": -18, "ε2": 29}, "dip_in_reflectance": {"wavelength_nm": 700, "reflectance_percent": 71}, "interband_ε2": {"0.5 eV": 61, "0.75 eV": 36, "1 eV": 28, "1.25 eV": 29, "1.5 eV": 28, "2 eV": 27, "3 eV": 9.8, "5 eV": 3.1}, "plasmonic_quality_−ε1/ε2_at_633_nm": 0.64, "colour_CIELAB": {"L*": 89, "a*": 0, "b*": 0, "C*": 1}, "sunlight_absorbed_by_an_opaque_piece_percent": 23, "daylight_through_a_10_nm_film_percent": 15, "width_of_hyperbolic_range_eV": 0.0, "absorption_of_a_small_sphere_in_water_um2_per_um3": {"400 to 700 nm": 9.9, "700 to 1350 nm": 3.1}, "mean_interband_ε2_from_800_to_2500_nm": 34}, "ground_state": {"method": "r²SCAN", "program": "dft", "energy_above_hull_meV_per_atom": 60, "magnetic_order": "none"}, "notes_on_the_results": {"notes": ["The free electrons' plasma energy is 7.92 eV (8.3 at 39° from c, 7.9 at 35° from a and 7.6 along b). The mean ε₁ first rises through zero at 6.35 eV, but with an ε₂ of 3.6 that is too damped to count as a plasmon. With such a loss a zero counts only if its width is under a fifth of its energy, and this one's width is more than that energy. The lowest zero that is sharp, or has little loss, is the plasmon at 15.28 eV.", "The mean ε₂ of the transitions between bands is already over 1 at 0.3 eV, the lowest energy that is looked at, so no onset is given. A clear window, in which it stays under 1 just above the plasmon, is looked for only where the plasmon lies under 5 eV.", "At 633 nm, depending on the polarisation, the reflectance runs from 72 to 74%, a contrast of 2 points.", "Between 0.5 and 5 eV, a small sphere of it in water absorbs with its most prominent peak at 4.75 eV, where its cross-section for each volume is 145 μm² per μm³ and ε is −3.1 + 3.2i for the polarisation that absorbs most. The sphere's plasmon needs ε₁ near −3.5 and a small ε₂.", "From 5.96 eV to 7.01 eV, ε₁ is negative for one polarisation and positive for another. But to count as hyperbolic it has to be larger in size than ε₂ in both, and no such range is 0.05 eV wide. Within that stretch it comes nearest at 6.45 eV, where ε is −0.22 + 3.5i at 39° from c and 0.22 + 3.5i at 43° from a.", "The remaining notes are on the crystal's structure and ground state.", "Another structure of this formula, one from Alexandria in space group P4mm, lies 49 meV per atom below the crystal."]}, "run_times": {"this_property": ["r²SCAN single point with independent-particle optics (8 atoms, 490 k-points, 245-point k-mesh for the optics, 94 bands, k·p interpolation between the k-points): 2.0 min on 4 vCPUs (AMD EPYC)."]}}